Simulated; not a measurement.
{"subject": "A step of wet etching: the B–N bond of B(OH)₂–NHSiH₃, attacked in water by H₃PO₄, with 3 further water molecules", "context": "The cluster is a free molecule that stands for one site of SiBN, with no lattice to hold it. The etchant is met in hot phosphoric acid. Clusters and etchants are crossed systematically, so this needn't be a workable etch, and one step's rate isn't a film's etch rate.", "cluster_smiles": "O[B:1](O)[NH:2][SiH3]", "etchant_smiles": "[OH:3]P(O)(O)=O", "numbered_atoms": "1 is the centre, 2 leaves it, and 3 or an atom like it attacks. Protons on N, O, S and halogens are free to move, so the names are of the starting forms.", "total_charge": 0, "method": {"search": "A learned potential (OrbMol-v2), with a correction for the solvent that we fitted to DFT, searched at random for the complexes, intermediates and saddles, with protons passing directly or by way of the other molecules. It kept only paths on which the named etchant breaks the named bond, though a water may bind the centre too, and which leave the cluster's other bonds whole. So an attack by another of the molecules, on another bond or on a capping group may be faster. Most of that search ran on a quicker network that we taught to copy the potential, which then refined the lowest. All structures are closed shells, so no path by way of radicals, or of the solid's own electrons and holes, was searched.", "structures_and_vibrations": "B3LYP-D4 in PySCF, in a C-PCM continuum of water with SMD's radii (but at least 2 Å for metals), then converged the lowest candidates, followed each saddle downhill to both its ends by relaxations in short steps, and gave the vibrations, by differences of its forces. Its basis is def2-SVP on H to F, and def2-TZVP on heavier atoms without the main groups' f functions, with diffuse functions on N, chalcogens and halogens. Every structure, vibration and energy here is from DFT or beyond. ", "energies": "Final energies are single points by PySCF, in the def2-TZVPD basis with density fitting, in SMD's continuum of water at 25 °C, with SMD18's radii for Br and I and at least 2 Å for each metal. Elements past Kr have def2's scalar-relativistic core potentials, and there is no other relativity, no spin–orbit coupling and no counterpoise correction. The second continuum is C-PCM, with 1.2 times the van der Waals radii (1.32 Å for H, and at least 2.4 Å for metals) and no surface tensions. The values in a vacuum are on the same structures. There most ions with two or more negative charges don't bind their last electrons, which only the basis holds in. CCSD(T) is a composite estimate of its basis limit in a vacuum, with ωB97M-V's solvation energy added: Hartree–Fock in quadruple zeta, MP2's correlation extrapolated from triple and quadruple zeta (both by PySCF), and Psi4's DLPNO-CCSD(T) less its local MP2 in triple zeta, with its normal cut-offs, but for a tight one on pairs and looser ones on triples. The bases are jun-cc-pV(n+d)Z for H, B to F and Al to Cl, cc-pwCVnZ for the d block, and aug-cc-pwCVnZ less its highest diffuse shell for the heavier p block, with core potentials from Cu on. The d block's outer cores and the heavier p block's d shells are correlated, and other cores are frozen. On 14 small reactions of ours, the local approximation was 0.014 eV (0.6% of their mean size) from canonical CCSD(T) on average, and at most 0.04 eV (3%), and bound every complex a little too weakly.", "charges_and_bond_orders": "Charges, Wiberg's bond orders (both in intrinsic atomic orbitals) and frontier levels are ωB97M-V's in SMD. Atoms are numbered by their lines in that point's own structure, and angles are in degrees.", "free_energies": "A free energy adds to each method's energy the zero-point and thermal terms of a rigid rotor and harmonic oscillator, with Grimme's free-rotor entropy for soft modes, at 1 mol/L. Each state is the lowest arrangement that was found for it, with no symmetry number or entropy of conformers, so values are for one bond. Changes of conformer and of hydrogen bonds, the moves of protons away from an intermediate's centre or within the reactants' and products' complexes, and a metal's uptake of water are all taken to be fast.", "barriers_and_rates": "The barrier is the largest rise in free energy along the path, from the separate reactants, their complex, or any intermediate that is reached before that rise's top. B3LYP-D4, with estimated thermal terms, judges which minima off the path are so reached. But where such a minimum seemed deep enough to raise the barrier, and its way in lay within about 30 kJ/mol of that top, ωB97M-V at 25 °C settles it for all methods. Every method's barrier is along the path that is lowest by ωB97M-V, which needn't be its own lowest. Rates are Eyring's, with no tunnelling or recrossing. The continuum is that of pure water at 25 °C at every temperature, which is a rough stand-in for a hot or concentrated bath, and its own entropy is counted in the energy. Bringing molecules together costs a gas's entropy here, so a barrier from the separate reactants probably grows too fast with temperature, by roughly 15 kJ/mol in 100 K, and these rates give no reliable activation energy."}, "known_errors": "These calculations missed their check against measurements, in every method. On 31 measured rates of molecules in water, ωB97M-V's barriers are 13 kJ/mol (17%) off on average, which is over a hundredfold in rate. It orders 49 of 53 clearly different pairs of molecules' rates rightly, but its differences are about as far off as the measured ones are large. Against 19 etch rates of Si, Ge and their compounds, each taken as one site's barrier, it's 27 kJ/mol (30%) off, and orders only 16 of 21 clear pairs rightly, so it doesn't predict selectivities. Its 22 activation energies are 30 kJ/mol (51%) too low on average. No molecule tested an oxidation, fluoride's attack on Si, or any bond of Si or Ge but Si–O, and nothing tested HfO₂, ZrO₂, a low-k film or any III–V compound but AlN. In our own tests, three new searches in place of the one, with an earlier and less thorough way of following them up, moved 102 barriers by 4 kJ/mol (6%) on average, 13 of them by over 10, and by at most 26. Converging and vibrating the structures again in a triple-zeta basis on every atom moved 21 smaller cases' barriers by 1.2 kJ/mol (1.4%) on average, and by at most 4. The forces leave out the grid's response. Adding it, on a finer grid, moved 34 structures' free energies by 0.3 kJ/mol on average (0.4% of a typical barrier), and by at most 3.", "separate_reactants": {"about": "The zero of every level is the cluster alone at 1 mol/L, and the etchant together with its waters at 1 mol/L, each in the continuum.", "cluster": {"centre": "B2", "centre's_charge": 0.92, "centre's_neighbours": [{"atoms": "B2–N4", "group": "NH(Si), which leaves", "length_ang": 1.428, "bond_order": 1.04, "charge": -1.04, "hydrogen_bonds_accepted": 0}, {"atoms": "B2–O1", "group": "OH", "length_ang": 1.381, "bond_order": 0.98, "charge": -0.75, "hydrogen_bonds_accepted": 0, "angle_from_the_leaving_atom": 118}, {"atoms": "B2–O3", "group": "OH", "length_ang": 1.379, "bond_order": 0.99, "charge": -0.75, "hydrogen_bonds_accepted": 0, "angle_from_the_leaving_atom": 124}], "highest_filled_eV": -9.938, "lowest_empty_eV": 0.649}, "etchant_with_its_waters": {"molecules": "H₃PO₄ + 3 H₂O", "highest_filled_eV": -11.023, "imaginary_modes_counted_as_real_per_cm": ["14i"]}}, "mechanism": "associative: the centre takes a new group, and the bond breaks afterwards", "lowest_path_found": [{"point": "the reactants' complex", "molecules": "BSiH₆NO₂ + H₃PO₄ + 3 H₂O", "free_energy_at_25_C_kJ_per_mol": {"ωB97M-V": 24.4, "PBE0-D3(BJ)": 17.2, "r²SCAN-D4": 15.5, "LC-ωPBE-D3(BJ)": 26.4, "ωB97M-V in C-PCM": 18.1}, "energy_without_thermal_terms_by_ωB97M-V_kJ_per_mol": -37.7, "centre": "B2", "centre's_charge": 0.88, "centre's_neighbours": [{"atoms": "B2–N4", "group": "NH(Si), which leaves", "length_ang": 1.426, "bond_order": 1.06, "charge": -1.02, "hydrogen_bonds_accepted": 0}, {"atoms": "B2–O1", "group": "OH", "length_ang": 1.387, "bond_order": 0.97, "charge": -0.72, "hydrogen_bonds_accepted": 1, "angle_from_the_leaving_atom": 123}, {"atoms": "B2–O3", "group": "OH", "length_ang": 1.376, "bond_order": 0.99, "charge": -0.73, "hydrogen_bonds_accepted": 1, "angle_from_the_leaving_atom": 119}]}, {"point": "saddle 1", "what": "Between the two ends of its descents, B2–O10 forms.", "unstable_mode_per_cm": "105i", "that_mode_mostly_changes": ["B2–O10"], "free_energy_at_25_C_kJ_per_mol": {"ωB97M-V": 51.9, "PBE0-D3(BJ)": 50.8, "r²SCAN-D4": 47.0, "LC-ωPBE-D3(BJ)": 51.4, "ωB97M-V in C-PCM": 53.8}, "energy_without_thermal_terms_by_ωB97M-V_kJ_per_mol": -13.4, "centre": "B2", "centre's_charge": 0.9, "centre's_neighbours": [{"atoms": "B2–N4", "group": "NH₂(Si), which leaves", "length_ang": 1.554, "bond_order": 0.71, "charge": -0.84, "hydrogen_bonds_accepted": 0}, {"atoms": "B2–O1", "group": "OH", "length_ang": 1.354, "bond_order": 1.07, "charge": -0.74, "hydrogen_bonds_accepted": 0, "angle_from_the_leaving_atom": 120}, {"atoms": "B2–O3", "group": "OH", "length_ang": 1.366, "bond_order": 1.02, "charge": -0.72, "hydrogen_bonds_accepted": 0, "angle_from_the_leaving_atom": 113}, {"atoms": "B2–O10", "group": "O(P)", "length_ang": 2.202, "bond_order": 0.2, "charge": -0.99, "hydrogen_bonds_accepted": 1, "angle_from_the_leaving_atom": 91}], "other_imaginary_modes_counted_as_real_per_cm": ["15i"]}, {"point": "intermediate 1", "what": "an adduct", "molecules": "BSiH₉PNO₆ + 3 H₂O", "free_energy_at_25_C_kJ_per_mol": {"ωB97M-V": 7.0, "PBE0-D3(BJ)": 5.0, "r²SCAN-D4": 3.8, "LC-ωPBE-D3(BJ)": 1.5, "ωB97M-V in C-PCM": 6.9}, "energy_without_thermal_terms_by_ωB97M-V_kJ_per_mol": -62.3, "centre": "B2", "centre's_charge": 0.86, "centre's_neighbours": [{"atoms": "B2–N4", "group": "NH₂(Si), which leaves", "length_ang": 1.651, "bond_order": 0.59, "charge": -0.85, "hydrogen_bonds_accepted": 0}, {"atoms": "B2–O1", "group": "OH", "length_ang": 1.44, "bond_order": 0.83, "charge": -0.75, "hydrogen_bonds_accepted": 1, "angle_from_the_leaving_atom": 108}, {"atoms": "B2–O3", "group": "OH", "length_ang": 1.427, "bond_order": 0.9, "charge": -0.78, "hydrogen_bonds_accepted": 0, "angle_from_the_leaving_atom": 110}, {"atoms": "B2–O10", "group": "O(P)", "length_ang": 1.487, "bond_order": 0.71, "charge": -0.86, "hydrogen_bonds_accepted": 0, "angle_from_the_leaving_atom": 103}]}, {"point": "saddle 2", "what": "Between the two ends of its descents, B2–N4 breaks.", "unstable_mode_per_cm": "152i", "that_mode_mostly_changes": ["B2–N4"], "free_energy_at_25_C_kJ_per_mol": {"ωB97M-V": 27.7, "PBE0-D3(BJ)": 29.7, "r²SCAN-D4": 23.8, "LC-ωPBE-D3(BJ)": 31.3, "ωB97M-V in C-PCM": 24.5}, "energy_without_thermal_terms_by_ωB97M-V_kJ_per_mol": -34.6, "centre": "B2", "centre's_charge": 0.92, "centre's_neighbours": [{"atoms": "B2–N4", "group": "NH₂(Si), which leaves", "length_ang": 2.329, "bond_order": 0.18, "charge": -0.97, "hydrogen_bonds_accepted": 0}, {"atoms": "B2–O1", "group": "OH", "length_ang": 1.382, "bond_order": 0.96, "charge": -0.72, "hydrogen_bonds_accepted": 1, "angle_from_the_leaving_atom": 96}, {"atoms": "B2–O3", "group": "OH", "length_ang": 1.374, "bond_order": 1.0, "charge": -0.74, "hydrogen_bonds_accepted": 0, "angle_from_the_leaving_atom": 99}, {"atoms": "B2–O10", "group": "O(P)", "length_ang": 1.406, "bond_order": 0.85, "charge": -0.83, "hydrogen_bonds_accepted": 0, "angle_from_the_leaving_atom": 97}]}, {"point": "the products' complex", "molecules": "BH₃PO₆⁻ + SiH₆N⁺ + 3 H₂O", "free_energy_at_25_C_kJ_per_mol": {"ωB97M-V": -2.5, "PBE0-D3(BJ)": -9.2, "r²SCAN-D4": -11.0, "LC-ωPBE-D3(BJ)": -3.4, "ωB97M-V in C-PCM": -2.9}, "energy_without_thermal_terms_by_ωB97M-V_kJ_per_mol": -70.4, "centre": "B2", "centre's_charge": 0.96, "centre's_neighbours": [{"atoms": "B2–N4", "group": "NH₃(Si), which leaves", "length_ang": 4.243, "bond_order": 0, "charge": -0.8, "hydrogen_bonds_accepted": 0}, {"atoms": "B2–O1", "group": "OH", "length_ang": 1.351, "bond_order": 1.08, "charge": -0.75, "hydrogen_bonds_accepted": 0}, {"atoms": "B2–O3", "group": "OH", "length_ang": 1.381, "bond_order": 0.97, "charge": -0.72, "hydrogen_bonds_accepted": 1}, {"atoms": "B2–O10", "group": "O(P)", "length_ang": 1.384, "bond_order": 0.92, "charge": -0.84, "hydrogen_bonds_accepted": 0}]}], "barrier": {"at_25_C_kJ_per_mol": {"ωB97M-V": 51.9, "PBE0-D3(BJ)": 50.8, "r²SCAN-D4": 47.0, "LC-ωPBE-D3(BJ)": 51.4, "ωB97M-V in C-PCM": 53.8}, "range_over_the_methods_kJ_per_mol": 6.8, "that_range_as_percent_of_ωB97M-V's_barrier": 13, "by_ωB97M-V_it_runs": "from the separate reactants to saddle 1", "its_parts_by_ωB97M-V_kJ_per_mol": {"energy_in_a_vacuum": -89.2, "the_continuum": 75.8, "zero_point_energy": 10.8, "thermal_enthalpy": -2.0, "minus_T_times_entropy": 56.4}, "the_same_rise_by_the_structures'_B3LYP-D4_kJ_per_mol": 48.7}, "rates": [{"celsius": 25, "barrier_by_ωB97M-V_kJ_per_mol": 51.9, "log10_of_the_rate_per_second_with_1_mol_per_L_of_etchant": {"ωB97M-V": 3.7, "PBE0-D3(BJ)": 3.9, "r²SCAN-D4": 4.6, "LC-ωPBE-D3(BJ)": 3.8, "ωB97M-V in C-PCM": 3.4}, "log10_of_the_dilute_rate_constant_from_the_separate_reactants_by_ωB97M-V_L_per_mol_s": 3.7}, {"celsius": 80, "barrier_by_ωB97M-V_kJ_per_mol": 62.5, "log10_of_the_rate_per_second_with_1_mol_per_L_of_etchant": {"ωB97M-V": 3.6, "PBE0-D3(BJ)": 3.8, "r²SCAN-D4": 4.4, "LC-ωPBE-D3(BJ)": 3.7, "ωB97M-V in C-PCM": 3.4}}, {"celsius": 160, "barrier_by_ωB97M-V_kJ_per_mol": 77.8, "log10_of_the_rate_per_second_with_1_mol_per_L_of_etchant": {"ωB97M-V": 3.6, "PBE0-D3(BJ)": 3.7, "r²SCAN-D4": 4.2, "LC-ωPBE-D3(BJ)": 3.6, "ωB97M-V in C-PCM": 3.4}}], "net_reaction": {"about": "That bond's reaction with the neutral reagent, between separate molecules in the continuum with no explicit water, each at 1 mol/L but for water, which is pure. Against eight measured equilibria, ωB97M-V's net reactions are 28 kJ/mol (109%) too favourable for the four in which HF replaces a borate's OH, and 6 (47%) off on average for the rest.", "smiles": "O=P(O)(O)O + OB(O)N[SiH3] >> N[SiH3] + O=P(O)(O)OB(O)O", "free_energy_at_25_C_kJ_per_mol": {"ωB97M-V": -9.1, "PBE0-D3(BJ)": -6.6, "r²SCAN-D4": -9.9, "LC-ωPBE-D3(BJ)": -6.3, "CCSD(T)": -8.1, "ωB97M-V in C-PCM": -12.3}, "energy_without_thermal_terms_by_ωB97M-V_kJ_per_mol": -10.4}, "other_saddles_or_held_points": {"about": "These are the structures' own B3LYP-D4 energies, with no thermal terms, above the reactants' complex. None is on the paths above.", "list": [{"between": ["intermediate 1", "an adduct"], "is_a_saddle": true, "energy_kJ_per_mol": 0.6, "changing_bonds_ang": ["O–H 1.52", "O–H 1.52", "O–H 1.03", "O–H 1.20", "O–H 1.22", "O–H 1.03"]}, {"between": ["intermediate 1", "an adduct"], "is_a_saddle": true, "energy_kJ_per_mol": 22.4, "changing_bonds_ang": ["O–H 1.15", "O–H 1.28"]}, {"between": ["the reactants' complex", "an adduct"], "is_a_saddle": true, "energy_kJ_per_mol": 37.2, "changing_bonds_ang": ["B–O 1.95"]}, {"between": ["the reactants' complex", "an adduct"], "is_a_saddle": true, "energy_kJ_per_mol": 37.4, "changing_bonds_ang": ["B–O 2.35"]}, {"between": ["the reactants' complex", "an adduct"], "is_a_saddle": false, "energy_kJ_per_mol": 39.1, "changing_bonds_ang": ["B–O 3.10"]}, {"between": ["the reactants' complex", "an adduct"], "is_a_saddle": true, "energy_kJ_per_mol": 39.7, "changing_bonds_ang": ["B–O 1.95", "O–H 1.03", "O–H 1.52"]}]}, "starts_in_the_search": 9457, "series": ["B(OH)₂ bound to a bridge, in which what changes is the group that leaves", "B(OH)₂–NHSiH₃ with each etchant"], "structures_ang": {"the separate cluster": ["O 1.033 0.781 1.234", "B 0.851 0.664 -0.129", "O 1.711 1.351 -0.960", "N -0.219 -0.163 -0.589", "Si -1.334 -1.045 0.408", "H 1.776 1.355 1.473", "H 1.533 1.232 -1.905", "H -0.339 -0.240 -1.598", "H -2.102 -0.143 1.303", "H -0.638 -2.041 1.262", "H -2.271 -1.749 -0.499"], "the reactants' complex": ["O 0.294 2.135 -1.126", "B -0.871 1.388 -1.032", "O -1.185 0.829 0.186", "N -1.746 1.158 -2.133", "Si -3.226 0.247 -2.086", "O 0.458 1.199 2.261", "P 1.478 0.182 2.638", "O 2.066 0.351 4.100", "O 2.790 0.235 1.805", "O 0.910 -1.286 2.629", "O -0.613 -1.813 0.574", "O 2.497 0.430 -0.680", "O 1.319 -1.908 -1.415", "H 0.433 2.539 -1.996", "H -0.553 1.038 0.925", "H -1.479 1.563 -3.029", "H -2.988 -1.159 -1.672", "H -4.202 0.838 -1.136", "H -3.797 0.266 -3.453", "H 2.668 0.324 0.764", "H 1.404 0.345 4.812", "H -1.008 -0.931 0.369", "H -1.352 -2.431 0.683", "H 1.788 1.091 -0.835", "H 2.107 -0.432 -0.982", "H 0.296 -1.518 1.857", "H 1.895 -2.678 -1.295", "H 0.616 -2.002 -0.731"], "saddle 1": ["O 1.065 1.695 -1.744", "B -0.175 1.297 -1.375", "O -1.133 2.167 -0.935", "N -0.758 -0.026 -1.945", "Si -2.462 -0.473 -1.452", "O 2.487 -0.738 1.240", "P 1.014 -1.000 0.643", "O 1.092 -1.749 -0.663", "O 0.405 -1.955 1.736", "O 0.269 0.314 0.545", "O -1.178 1.369 2.545", "O -0.401 -0.828 3.936", "O 2.598 -0.393 -2.507", "H 1.673 0.976 -2.063", "H -0.783 3.032 -0.674", "H -0.696 0.024 -2.974", "H -2.663 -1.840 -1.975", "H -2.524 -0.429 0.016", "H -3.360 0.497 -2.103", "H 2.994 -0.069 0.748", "H 2.177 -1.004 -1.854", "H 0.133 -1.522 2.615", "H -2.112 1.321 2.291", "H -0.678 1.019 1.761", "H -0.732 0.030 3.560", "H 0.322 -0.587 4.536", "H 3.527 -0.330 -2.238", "H -0.101 -0.796 -1.672"], "intermediate 1": ["O 0.035 -1.423 -1.435", "B 0.785 -1.357 -0.206", "O 2.191 -1.450 -0.428", "N 0.288 -2.591 0.771", "Si -1.345 -2.347 1.532", "O 2.011 1.727 0.529", "P 1.015 0.900 1.428", "O 1.737 0.348 2.598", "O -0.161 1.849 1.871", "O 0.309 -0.145 0.511", "O -2.040 2.148 0.112", "O 1.123 2.588 -1.750", "O -1.018 0.953 -2.127", "H 0.466 -1.979 -2.099", "H 2.718 -1.469 0.383", "H 0.315 -3.457 0.217", "H -2.236 -1.777 0.508", "H -1.155 -1.457 2.689", "H -1.814 -3.682 1.962", "H -0.890 2.000 1.174", "H 0.993 -2.730 1.509", "H -1.735 1.722 -0.728", "H -2.195 3.078 -0.114", "H 0.793 3.497 -1.677", "H 1.643 2.077 -0.354", "H -0.662 0.042 -1.941", "H -1.498 0.897 -2.966", "H 0.329 2.038 -1.969"], "saddle 2": ["O -1.015 -2.015 -0.848", "B -0.472 -1.652 0.370", "O -0.116 -2.605 1.293", "N 1.640 -1.124 -0.460", "Si 2.980 -1.420 0.620", "O 0.750 1.518 1.281", "P -0.437 0.679 1.872", "O -0.077 0.072 3.169", "O -1.703 1.598 1.972", "O -0.833 -0.344 0.742", "O -2.857 2.061 -0.292", "O 0.620 1.989 -1.256", "O -1.506 0.463 -2.110", "H -0.846 -2.933 -1.105", "H 0.082 -2.239 2.170", "H 1.646 -1.711 -1.296", "H 3.175 -2.888 0.683", "H 2.647 -0.897 1.964", "H 4.251 -0.786 0.178", "H -2.154 1.822 1.081", "H 1.527 -0.157 -0.770", "H -2.424 1.492 -0.974", "H -2.726 2.972 -0.599", "H 0.447 2.915 -1.486", "H 0.677 1.758 0.292", "H -1.378 -0.466 -1.817", "H -1.759 0.421 -3.044", "H -0.138 1.476 -1.630"], "the products' complex": ["O 1.397 2.576 -0.798", "B 0.791 1.376 -0.933", "O -0.004 1.130 -2.035", "N -0.878 -2.452 -0.182", "Si 0.228 -3.122 -1.463", "O 0.648 -1.348 1.762", "P 1.075 0.073 1.524", "O 0.060 1.106 2.180", "O 2.458 0.462 1.949", "O 0.877 0.304 -0.062", "O 3.123 2.928 1.211", "O -2.440 0.681 1.478", "O -2.268 -0.176 -1.124", "H 2.017 2.714 -0.029", "H -2.979 1.484 1.536", "H -1.502 -3.164 0.217", "H 1.098 -4.098 -0.781", "H 0.975 -1.974 -2.002", "H -0.639 -3.755 -2.475", "H -1.484 -1.680 -0.550", "H -0.905 0.953 1.929", "H -1.554 0.320 -1.586", "H 2.804 3.563 1.870", "H 2.942 2.029 1.601", "H -0.047 1.877 -2.652", "H -2.451 0.425 0.523", "H -0.318 -2.033 0.623", "H -3.024 -0.199 -1.730"]}, "run_times": ["search by a learned potential (OrbMol-v2) plus a model of solvation (28 atoms): 670 s on 32 vCPUs (AMD EPYC).", "convergence of saddles, with the descents to their ends, by B3LYP-D4 in C-PCM water, in PySCF, 7 runs (28 atoms): 661 to 965 s each on 8 vCPUs (AMD EPYC, Intel Xeon).", "relaxation of the lowest candidates by B3LYP-D4 in C-PCM water, in PySCF, 3 runs (28 atoms): 266 to 463 s each on 8 vCPUs (AMD EPYC, Intel Xeon).", "vibrations by B3LYP-D4 in C-PCM water, in PySCF, 5 runs (28 atoms): 582 to 742 s each on 32 vCPUs (AMD EPYC, Intel Xeon).", "def2-TZVPD single points in PySCF, in four functionals in SMD water, and in ωB97M-V also in C-PCM and a vacuum, 8 runs (28 atoms): 524 to 727 s each on 8 vCPUs (AMD EPYC).", "search by a learned potential (OrbMol-v2) plus a model of solvation, 3 runs (11 to 17 atoms): 104 to 428 s each on 16 vCPUs (AMD EPYC, Intel Xeon).", "relaxation of the lowest candidates by B3LYP-D4 in C-PCM water, in PySCF, 5 runs (7 to 17 atoms): 19 to 276 s each on 4 vCPUs (AMD EPYC).", "vibrations by B3LYP-D4 in C-PCM water, in PySCF, 4 runs (7 to 12 atoms): 32 to 234 s each on 4 vCPUs (AMD EPYC).", "vibrations by B3LYP-D4 in C-PCM water, in PySCF (17 atoms): 212 s on 16 vCPUs (AMD EPYC).", "search by a learned potential (OrbMol-v2) plus a model of solvation, 2 runs (7 to 8 atoms): 22 to 161 s each on 4 vCPUs (AMD EPYC).", "def2-TZVPD single points in PySCF, in four functionals in SMD water, and in ωB97M-V also in C-PCM and a vacuum, 5 runs (7 to 17 atoms): 45 to 200 s each on 4 vCPUs (AMD EPYC)."]}